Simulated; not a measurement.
{"formula": "C12H18N4O6U", "space_group": "P-1", "property": "refractive index and optical absorption", "method": {"name": "r²SCAN+rVV10 by independent particles, moved to HSE06's gap, without excitons, local fields, phonons or spin–orbit coupling", "program": "dft", "known_error": "In our tests on three crystals of molecules or rare-gas atoms the refractive index was 6 to 9% too high, partly because their relaxed cells are denser than the measured ones."}, "notes": ["The onsets rest on HSE06's gap, which is too narrow in such crystals, and leave out excitons, which lower a real edge and so take back much of that error, or reverse it. In our two tests, that gap lay 0.3 and 0.4 eV above the measured edge of absorption.", "Coordinates of k are in the reciprocal axes of the conventional cell.", "The remaining notes are on the crystal's structure and ground state.", "In a crystal of molecules, the gap in r²SCAN+rVV10 was typically 35 to 45% narrower than by G₀W₀ in our tests.", "With spin–orbit coupling a gap in r²SCAN+rVV10 is usually too narrow, so it needn't be nearer the real one than the gap without."], "caution": "Some of these results are doubtful; see the notes after them.", "values": {"refractive_index_at_long_wavelengths": 1.68, "electronic_permittivity": 2.83, "refractive_index_at_589_nm": 1.71, "refractive_index_at_589_nm_by_polarisation": {"at 15° from b": 1.61, "at 40° from a": 1.73, "at 51° from c": 1.77}, "birefringence_at_long_wavelengths": 0.149, "birefringence_at_589_nm": 0.159, "abbe_number": 35, "onset_of_direct_absorption_at_1_per_μm_eV": 3.53, "onset_above_band_gap_eV": 0.13, "onset_of_direct_absorption_at_10_per_μm_eV": 4.91, "direct_absorption_at_589_nm_per_μm": 0, "efficiency_of_an_ideal_solar_cell_0.5_μm_thick_by_direct_absorption_percent": 0.8}, "structure": {"cell": {"a": 7.297, "b": 7.767, "c": 7.859, "alpha": 106.14, "beta": 92.77, "gamma": 113.14}, "sites": [["N", "2i", 0.2493, 0.1181, 0.2874], ["N", "2i", 0.4605, 0.7733, 0.5329], ["H", "2i", 0.0837, 0.1866, 0.4957], ["H", "2i", 0.1711, 0.5623, 0.4013], ["H", "2i", 0.198, 0.5976, 0.8318], ["H", "2i", 0.1837, 0.7596, 0.5929], ["H", "2i", 0.2316, 0.801, 0.385], ["H", "2i", 0.2844, 0.7046, 0.069], ["H", "2i", 0.4331, 0.6172, 0.9289], ["H", "2i", 0.4524, 0.3291, 0.7178], ["H", "2i", 0.5101, 0.0978, 0.184], ["U", "1a", 0, 0, 0], ["C", "2i", 0.1759, 0.39, 0.9688], ["C", "2i", 0.2261, 0.1908, 0.4614], ["C", "2i", 0.2482, 0.7205, 0.474], ["C", "2i", 0.2776, 0.5898, 0.9481], ["C", "2i", 0.4059, 0.2592, 0.5745], ["C", "2i", 0.4396, 0.1409, 0.2957], ["O", "2i", 0.0484, 0.2457, 0.8406], ["O", "2i", 0.1921, 0.9514, 0.8906], ["O", "2i", 0.2201, 0.3621, 0.114]], "relaxed_in": "r²SCAN+rVV10", "starting_structure": "a measured one from the Crystallography Open Database"}, "ground_state": {"method": "r²SCAN+rVV10", "program": "dft", "energy_above_hull_meV_per_atom": 161, "magnetic_order": "none"}, "notes_on_the_results": {"notes": ["Every transition is moved up by 1.37 eV, which makes the least direct gap 3.41 eV, as in HSE06. That is also its band gap, to within 0.02 eV.", "The transition across r²SCAN+rVV10's least direct gap, at the zone-boundary point k = (0.5, −0.5, 0), is forbidden or nearly so: its Kane energy 2|p|²/m is under 0.01 eV. No transition at that point up to 3.0 eV higher has a mean Kane energy of 1 eV.", "Some polarisation reaches 1 per μm at 3.51 eV, but from 3.82 to 4.21 eV none does, and only at 4.65 eV do they all. The first polarisation lies at 44° from c and the last at 34° from a, 84° apart. In between, the strongest absorption falls back to 0.00 per μm, at 3.94 eV.", "Up to 10 eV, the mean ε₂, smoothed by 0.1 eV, has 5 peaks, of which the lowest in energy and the most prominent are 0.95 at 5.3 eV, 2.5 at 6.8 eV, 2.9 at 7.9 eV and 2.6 at 8.3 eV.", "Local fields, which are strong in a molecule or a molecular ion, would lower the index most along its bonds, and can halve the birefringence, though they hardly changed a carbonate's. With an empty 5f shell, the real absorption can begin far under HSE06's gap. UO₃'s begins about 1 eV under it (Wei et al., Chem. Sci. 16, 6744, 2025), and uranyl salts absorb from 2.5 eV (Skrodzki et al., Sci. Rep. 8, 11629, 2018), though our HSE06 gives UO₂F₂ a gap of 5.0 eV. If p, d or f levels of uranium form a band edge, spin–orbit coupling mixes them, which can brighten a weak or forbidden transition, though not one that parity forbids, and can shrink the spread between polarisations. r²SCAN+rVV10 misplaces the f levels of uranium, so the transitions from or to them are unreliable.", "Spin–orbit coupling, which is left out, narrows the least direct gap by 0.15 eV, and may move the onsets by as much.", "A weaker band lies below the main absorption, and the onset at 1 per μm may be either's.", "A uranyl group also absorbs light from about 2.5 eV (Skrodzki et al., 2018, Sci. Rep. 8, 11629), by an excitation within the group, which a band gap leaves out."]}, "run_times": {"this_property": ["HSE06 single point with band energies (41 atoms, 36 k-points, bands at 8 k-points): 4.7 min on 32 vCPUs (Intel Xeon).", "r²SCAN+rVV10 single point with independent-particle optics (41 atoms, 48 k-points, 177 bands, k·p interpolation between the k-points): 42 s on 16 vCPUs (Intel Xeon).", "r²SCAN+rVV10 single point with independent-particle optics (41 atoms, 48 k-points, 1 k-point for the optics, 65 empty bands): 36 s on 16 vCPUs (Intel Xeon).", "Together these used 2.9 vCPU-hours."]}}